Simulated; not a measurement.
{"formula": "LiAc2PdO6", "space_group": "P2_1/c", "property": "plasma frequency and Fermi velocity", "method": {"name": "r²SCAN", "program": "The DFT code and BoltzTraP2 26.3.1", "known_error": "In our tests on 28 metals, its plasma frequencies missed the measured ones by 13% in the median and were mostly too high, most of all in the magnets Fe and FeSn, at 1.7 and 2.6 times the measured."}, "notes": ["BoltzTraP2 interpolated the bands from 588 irreducible k-points. The sums over the Fermi surface are at 300 K, without spin–orbit coupling. The plasma frequency is Drude's, unscreened. All electrons are taken to have one mean free path λ, which isn't calculated. Correlations that make electrons heavier are left out.", "These are the figures of the magnetic order that is given, and can change much with that order.", "The remaining notes are on the crystal's structure and ground state.", "Without a U, r²SCAN can turn an insulating oxide or halide with moments into a metal.", "r²SCAN can give a metal moments that are too large, or that the real one lacks, and can choose the wrong order."], "values": {"plasma_frequency_eV": 1.07, "rms_fermi_velocity_1e5_m_per_s": 0.9, "resistivity_times_mean_free_path_1e-16_ohm_m2": 42.2, "lowest_plasma_frequency_eV": 0.94, "highest_plasma_frequency_eV": 1.14, "resistivity_times_mean_free_path_along_best_axis_1e-16_ohm_m2": 37.3, "resistivity_times_mean_free_path_along_worst_axis_1e-16_ohm_m2": 53.9, "spin_polarisation_of_current_percent": -100}, "structure": {"cell": {"a": 5.666, "b": 5.591, "c": 9.747, "beta": 125.46}, "sites": [["Li", "2a", 0, 0, 0], ["Pd", "2d", 0.5, 0, 0.5], ["Ac", "4e", 0.2507, 0.0152, 0.7491], ["O", "4e", 0.2049, 0.0025, 0.2549], ["O", "4e", 0.2647, 0.7266, 0.0275], ["O", "4e", 0.3004, 0.2351, 0.0256]], "relaxed_in": "r²SCAN", "starting_structure": "a calculated one from the Alexandria database"}, "ground_state": {"method": "r²SCAN", "program": "dft", "energy_above_hull_meV_per_atom": 0, "magnetic_order": "ferromagnetic"}, "notes_on_the_results": {"notes": ["The plasma frequency is 1.14 eV at 17° from the normal to the ab plane, 1.13 along b and 0.94 at 17° from a, with a root mean square of 1.07.", "The resistivity times λ is 37.3 × 10⁻¹⁶ Ω m² at 14° from the normal to the ab plane, 39.0 along b and 53.9 at 14° from a, with a harmonic mean of 42.2.", "The mean plasma frequency is 0.01 eV for the majority spin and 1.07 eV for the minority spin, which add in squares. In these sums the two spins have 0.00 and 0.69 states per eV and atom. With one relaxation time, the current's spin polarisation is 100%, in favour of the minority spin."]}, "run_times": {"this_property": ["r²SCAN single point with band energies, 6 runs (20 atoms, 400 k-points, spin-polarised): from 2.6 min (bands at 230 k-points) to 4.8 min (bands at 320 k-points) on 16 vCPUs (Intel Xeon), summing to 22 min.", "BoltzTraP2, band interpolation and Boltzmann transport, 3 runs (20 atoms, 15 bands): from 4 s (84 irreducible k-points) to 6 s (588 irreducible k-points) on 4 vCPUs (Intel Xeon), summing to 15 s.", "Together these used 5.9 vCPU-hours."]}}